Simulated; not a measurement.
{"defect": "interstitial C", "place": "1.0 Å into the amorphous Al₂O₃ from interface 1, the Si face, (0001), of 4H-SiC under Al₂O₃", "stack": "Al₂O₃ on 4H-SiC(0001)", "series": ["interstitial C in a stack of Al₂O₃ on 4H-SiC(0001), by its depth at interface 1, the Si face, (0001), of 4H-SiC under Al₂O₃"], "model": "The clean cell has 285 atoms and is 11.1 × 11.1 Å in the plane. It repeats 12 Å of 4H-SiC and 12 Å of amorphous Al₂O₃, with no vacuum. The cell is a periodic stack of 12 Å of 4H-SiC(0001), at its own r²SCAN lattice in the plane, and 12 Å of amorphous Al₂O₃, of about 3.1 g/cm³. The channel's two faces have 13 Si–O, 7 C–Al, 6 C–O, 2 C–H and 2 Si–H bonds. The film has just enough oxygen to close every shell. The learned potentials NEP89 and PET-MAD melted the film and cooled it over about 90 ps, with restraints that kept the faces' chosen bonds, the layers and a small dipole, and kept it from crystallising. It was chosen from several such quenches for a clean gap and a weak field in the channel, in r²SCAN. r²SCAN made and undid 12 defects in it, to let it settle, and relaxed its atoms and its period. A real interface has many local structures, and this is only one model. The disorder of so small a cell leaves a built-in field of about 0.9 V/nm in the film, in HSE06, which shifts its levels with depth.", "method": "Plane-wave PAW DFT in our DFT code, with waves that fade out about a cutoff of 510 eV and end at 561, the one k-point (¼, ¼, ¼) and 0.01 eV of Gaussian smearing. The meta-GGA r²SCAN and the screened hybrid HSE06 each relaxed all the atoms, at a fixed lattice. The learned potential PET-MAD, which knows no charge, relaxed 78 starts near this site and proposed 32 forms. Rough neutral single points, and then the relaxed states' orbitals, suggested which charges could be stable with the Fermi level between about -1.6 and 3.7 eV on HSE06's scale below. No charge past ±4 was tried, nor past ±2 in a cell that differs from the clean one only by an O atom or an added H. r²SCAN relaxed the likeliest forms, and some that were built by rule, with the charge +2, +1, 0, −1 or −2. In each charge that it held, it also relaxed any new form among the lowest two that another learned potential found from those forms and 32 or more distortions. That search had two rounds, whose starts and forms are counted together, repeats included. The second had more and other distortions, and handed up to twice as many forms to r²SCAN. HSE06 relaxed the lowest of them and further starts, with the charge +2, +1, 0, −1 or −2. Each charge's lowest state was then solved again, in every functional, with a free spin and a search for lower electronic states. A charge counts only if it stays at the defect. Its periodic images are removed by this study's own solution of Komsa and Pasquarello's model, with a Gaussian charge and a fitted dipole between layers of calculated permittivity, lined up at the far atoms. As a check, HSE06 relaxed each state again in a cell of twice the area, without that search. A layer's band edges are calculated apart, in the same functional on a k-mesh, and lined up by the potential at its inner atoms. They are the bulk material's, and lack a thin layer's confinement, though a monolayer's are those of the lone sheet. A crystal's have r²SCAN's shift from spin–orbit coupling, which nothing else has, and a glass's lie in the tails of its bands. No energy has vibrations or temperature.", "known_errors": "Against 10 measured levels of dangling bonds at Si and SiC under SiO₂, HSE06 was 0.58 eV off on average (28% of the gap). That failed our check, as it did no better between like cases than predicting no change. On Si its +1/0 levels were on average 0.31 eV too low (28%), and its 0/−1 levels 0.13 eV too high (12%). On the hollow site, which was tried afterwards, its +1/0 level was 0.43 eV too low (13%), and its 0/−1 level 0.92 eV too high (28%). Against 46 measured levels of main-group defects in bulk crystals, placed in the middle of such stacks' channels, HSE06 gave a value for 43, and was 0.13 eV off on average (7% of the gap). That missed our marks, but beat predicting no change between like cases. Against 24 measured levels of transition metals placed likewise, HSE06 was 0.18 eV off on average (13% of the gap). That passed our check. Against 9 measured levels in insulators, which are less surely assigned, HSE06 gave a value for 7, and was 0.54 eV off on average (8% of the insulator's calculated gap), mostly too low. That missed our marks, but beat predicting no change between like cases. Against 36 measured valence offsets at insulators, HSE06 was 0.73 eV off on average (36% of their size), mostly too low. That missed our marks, but beat predicting no change between like cases. HSE06's isotropic hyperfine couplings were a median of 22% from 9 measured ones. That missed our marks, but beat predicting no change between like cases. This stack's HSE06 barrier for holes from 4H-SiC into amorphous Al₂O₃, at its (0001) face, is 0.25 eV (14%) under one laboratory's measurement. This stack's HSE06 barrier for electrons from 4H-SiC into amorphous Al₂O₃, at its (0001) face, is 0.89 eV (57%) under one laboratory's measurement. A 4×4 k-mesh moved r²SCAN's formation energies of seven defects by up to 0.03 eV (about 1%) in a stack on Si that is 12 Å wide, and a Si vacancy's by 0.18 eV (about 5%) in one of 11 Å. The search for forms had one round unless the method says two, and it can miss a lower one, above all in a glass. After one round, a harder search put some charge over 0.1 eV lower in r²SCAN in 18 of 70 random defects, by 0.55 eV on average (19% of those formation energies) and up to 1.3. After two, a third round did so in 8 of 50 others, by 0.47 eV on average (23% of those formation energies) and up to 1.0. A state with fewer than two unpaired electrons had our DFT code's light search for lower electronic states, and its standard one lowered none of 180 such states. In 139 defects, VASP's r²SCAN levels on the same structures differed by 0.02 eV on average (0.8% of the first layer's HSE06 gap).", "notes": ["In HSE06 these atoms have left their sites in the clean stack, by up to 1.6 Å: in charge +2, +1, 0, −1 and −2, O162. The energies and levels of such a charge include that rearrangement.", "In HSE06's charge −1 and −2 one of the stack's own H atoms has left its bond (Si143–H158), which makes another defect. Its energy and levels include that reaction.", "A cell of twice the area moves HSE06's energy of charge −2 by +0.16 eV, so the values aren't converged to better than that.", "The defect may have further levels in its own layer's wider gap, since a charge whose orbital lies in the bands of 4H-SiC can't be kept on it here.", "A level within about 1 eV of an edge of amorphous Al₂O₃ may be that of a carrier which the glass traps by itself, beside the defect.", "In the cell of twice the area, the stack rearranged far from the defect in charge −1, so that gives no check."], "conventions": "Edges, levels and orbitals count from each functional's own valence edge of 4H-SiC, where that layer comes nearest to the defect. A formation energy has the Fermi level there, and exchanges atoms with graphite. A solid element has its r²SCAN structure, a dense k-mesh, and no spin unless it's Cr, Mn, Fe, Co or Ni. Atoms keep their numbers in the clean stack. The near atoms' places count from the defect's centre, with z across the layers. Each is at its periodic image nearest that, so a bond may cross the cell's edge. An IAO charge is an atom's charge in our DFT code's intrinsic atomic orbitals. A distortion includes any shift of whole layers against each other, which so small a cell can exaggerate.", "band_edges_eV": {"HSE06": {"4H-SiC": {"valence": 0.0, "conduction": 3.13}, "amorphous Al₂O₃": {"valence": -1.71, "conduction": 3.73}}, "HISS": {"4H-SiC": {"valence": 0.0, "conduction": 3.67}, "amorphous Al₂O₃": {"valence": -2.03, "conduction": 4.48}}, "TASK": {"4H-SiC": {"valence": 0.0, "conduction": 2.96}, "amorphous Al₂O₃": {"valence": -1.49, "conduction": 4.63}}, "r²SCAN": {"4H-SiC": {"valence": 0.0, "conduction": 2.6}, "amorphous Al₂O₃": {"valence": -1.31, "conduction": 3.06}}, "G₀W₀ from HSE06, in the bulk crystal, on HSE06's scale, with no like correction to the defect's levels": {"known_error": "G₀W₀'s edges aren't shown to be better than the hybrids'.", "4H-SiC": {"valence": -0.68, "conduction": 3.01}}}, "lowest held charges as the Fermi level rises through the gap of 4H-SiC": {"HSE06": ["+2", "+1", "0", "−1", "−2"], "HISS": ["+2", "+1", "0", "−1", "−2"], "TASK": ["+2", "+1", "0", "−1", "−2"], "r²SCAN": ["+2", "+1", "0", "−1", "−2"]}, "charge_transition_levels": [{"charges": "+2/+1", "eV": {"HISS": 1.41, "TASK": 0.73, "r²SCAN": 0.63}, "against 4H-SiC": {"in the gap": ["HSE06", "HISS", "TASK", "r²SCAN"]}, "in_HSE06": {"both_charges_can_be_the_lowest": true, "mass_weighted_distortion_angstrom_root_u": 3.2, "from the edges of 4H-SiC, eV": {"over_valence": 1.1, "under_conduction": 2.04}, "from the edges of amorphous Al₂O₃, eV": {"over_valence": 2.81, "under_conduction": 2.63}, "at the fixed atoms of charge +2": {"vertical_level_eV": 2.55, "relaxation_energy_eV": 1.45}, "at the fixed atoms of charge +1": {"vertical_level_eV": -0.2}, "eV in a cell of twice the area": 1.08}}, {"charges": "+1/0", "eV": {"HISS": 1.74, "TASK": 1.74, "r²SCAN": 1.26}, "against 4H-SiC": {"in the gap": ["HSE06", "HISS", "TASK", "r²SCAN"]}, "in_HSE06": {"both_charges_can_be_the_lowest": true, "mass_weighted_distortion_angstrom_root_u": 7.4, "note": "The two charges differ in their bonds, so the distortion and any relaxation energy include that rebonding, which may have a barrier.", "from the edges of 4H-SiC, eV": {"over_valence": 1.58, "under_conduction": 1.56}, "from the edges of amorphous Al₂O₃, eV": {"over_valence": 3.29, "under_conduction": 2.15}, "at the fixed atoms of charge +1": {"vertical_level_eV": 3.04, "relaxation_energy_eV": 1.46}, "at the fixed atoms of charge 0": {"vertical_level_eV": -0.19, "relaxation_energy_eV": 1.77}, "eV in a cell of twice the area": 1.56}}, {"charges": "0/−1", "eV": {"HISS": 2.47, "TASK": 2.07, "r²SCAN": 1.73}, "against 4H-SiC": {"in the gap": ["HSE06", "HISS", "TASK", "r²SCAN"]}, "in_HSE06": {"both_charges_can_be_the_lowest": true, "note": "The two charges differ in their bonds, so the distortion and any relaxation energy include that rebonding, which may have a barrier.", "from the edges of 4H-SiC, eV": {"over_valence": 2.1, "under_conduction": 1.04}, "from the edges of amorphous Al₂O₃, eV": {"over_valence": 3.81, "under_conduction": 1.63}, "at the fixed atoms of charge 0": {"vertical_level_eV": 3.48, "relaxation_energy_eV": 1.38}, "at the fixed atoms of charge −1": {"vertical_level_eV": 0.74, "relaxation_energy_eV": 1.36}}}, {"charges": "−1/−2", "eV": {"HISS": 3.28, "TASK": 2.43, "r²SCAN": 2.23}, "against 4H-SiC": {"in the gap": ["HSE06", "HISS", "TASK", "r²SCAN"]}, "in_HSE06": {"both_charges_can_be_the_lowest": true, "mass_weighted_distortion_angstrom_root_u": 8.2, "that without the shift of the whole 4H-SiC against the rest": 6.9, "note": "The two charges differ in their bonds, so the distortion and any relaxation energy include that rebonding, which may have a barrier.", "note_on_the_distortion": "Its largest move is O282's, about 9 Å from the defect, and may be a rearrangement of the stack's own. The atoms within 5 Å of the defect give 2.9 Å√u.", "from the edges of 4H-SiC, eV": {"over_valence": 2.77, "under_conduction": 0.37}, "from the edges of amorphous Al₂O₃, eV": {"over_valence": 4.48, "under_conduction": 0.96}, "at the fixed atoms of charge −1": {"vertical_level_eV": 3.36, "relaxation_energy_eV": 0.59}, "at the fixed atoms of charge −2": {"vertical_level_eV": 1.72, "relaxation_energy_eV": 1.05}}}], "U = E(q+1) + E(q−1) − 2E(q), in eV, by q": {"+1": {"HSE06": 0.48, "HISS": 0.33, "TASK": 1.01, "r²SCAN": 0.63}, "0": {"HSE06": 0.52, "HISS": 0.73, "TASK": 0.33, "r²SCAN": 0.47}, "−1": {"HSE06": 0.67, "HISS": 0.81, "TASK": 0.37, "r²SCAN": 0.5}}, "to_add_to_HSE06's_formation_energies_eV": {"with C from 4H-SiC that is in equilibrium with the element Si": 0.55}, "agreement_of_the_functionals": {"formation_energies_of_one_sign": "5 of 5"}, "run_times": ["r²SCAN relaxation in our DFT code, 45 runs (285 to 286 atoms): 49 to 684 s each on 16 vCPUs (AMD EPYC, AMD EPYC 9755, Intel Xeon, Intel Xeon 6975P-C, Intel Xeon Platinum 8124M).", "search of the defect's forms with the learned potential PET-MAD, 2 runs (286 atoms): 516 to 748 s each on 16 vCPUs (Intel Xeon).", "r²SCAN single point with a search for lower states in our DFT code, 8 runs (285 to 286 atoms): 80 to 598 s each on 16 vCPUs (AMD EPYC, Intel Xeon).", "r²SCAN rough single points on the proposed forms in our DFT code, 5 runs (286 atoms): 84 to 322 s each on 16 vCPUs (AMD EPYC, Intel Xeon).", "relaxations with a learned potential, and not DFT, 10 runs (286 atoms): 10 to 28 s each on one shared H100.", "HSE06 relaxation in our DFT code, 7 runs (285 to 286 atoms): 214 to 3,227 s each on 16 vCPUs (AMD EPYC, Intel Xeon).", "HSE06 single point with a search for lower states in our DFT code (285 atoms): 33 s on one H200.", "HSE06 single point with a search for lower states in our DFT code, 8 runs (286 atoms): 465 to 1,549 s each on 32 vCPUs (AMD EPYC, Intel Xeon).", "HISS single point with a search for lower states in our DFT code, 5 runs (286 atoms): 432 to 1,246 s each on 32 vCPUs (AMD EPYC, Intel Xeon).", "HISS single point with a search for lower states in our DFT code (285 atoms): 75 s on one H200.", "TASK single point with a search for lower states in our DFT code, 6 runs (285 to 286 atoms): 85 to 720 s each on 16 vCPUs (AMD EPYC, Intel Xeon).", "HSE06 single point with a search for lower states in our DFT code, 5 runs (286 atoms): 31 to 83 s each on one H100.", "HSE06 relaxation in our DFT code, 6 runs (570 to 571 atoms): 29 to 82 s each on one H100."]}